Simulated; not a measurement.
{"formula": "Ag3MnS4", "space_group": "I-42m", "property": "band gap", "method": {"name": "HSE06, without phonons or spin–orbit coupling", "program": "dft", "known_error": "In our tests HSE06 and r²SCAN disagreed on which magnets are half-metals, as on Co₂MnSi and Co₂FeSi, and we have no test of one spin's gap against measurement."}, "notes": ["HSE06 exaggerates a metal's splitting of the spins, and can make a half-metal of one that really has no such gap, or no moments.", "The calculation keeps the crystal's symmetry, so it could miss a gap that needs orbitals or charges to order, or atoms to pair.", "The remaining notes are on the crystal's structure and ground state.", "Without a U, r²SCAN can turn an insulating sulfide or selenide with moments into a metal, as r²SCAN did GaV₄S₈ in our tests, though most such metals had no gap in HSE06 either.", "r²SCAN can give a metal moments that are too large, or that the real one lacks, and can choose the wrong order."], "structure": {"cell": {"a": 5.679, "c": 10.736}, "sites": [["Ag", "2a", 0, 0, 0], ["Ag", "4d", 0, 0.5, 0.25], ["Mn", "2b", 0, 0, 0.5], ["S", "8i", 0.2228, 0.2228, 0.3874]], "relaxed_in": "r²SCAN", "starting_structure": "a calculated one from the Alexandria database"}, "values": {"band_gap_eV": 0.0, "gap_of_one_spin_eV": 2.59}, "ground_state": {"method": "r²SCAN", "program": "dft", "energy_above_hull_meV_per_atom": 103, "band_gap_eV": 0.0, "magnetic_order": "ferromagnetic"}, "notes_on_the_results": {"notes": ["It is a half-metal in HSE06: the minority spin has a gap of 2.59 eV, with the Fermi level about 0.3 eV above the gap's lower edge.", "In r²SCAN it is a half-metal too."]}, "run_times": {"this_property": ["HSE06 single point with band energies, 2 runs (8 atoms, 5×5×5 k-mesh, bands at 10 k-points, spin-polarised): 70 to 83 s each on 16 vCPUs (AMD EPYC).", "PBEsol+U single point, 2 runs (8 atoms, 16 k-points, spin-polarised): 6 s each on 4 vCPUs (AMD EPYC).", "PBEsol+U search for the lowest filling of the orbitals (8 atoms, 16 k-points, spin-polarised, light settings): 21 s on 4 vCPUs (AMD EPYC).", "Together these used 43 vCPU-minutes."]}}